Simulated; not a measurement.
{"formula": "Y2ScAu3", "space_group": "P4/mmm", "property": "plasma frequency and Fermi velocity", "method": {"name": "r²SCAN", "program": "The DFT code and BoltzTraP2 26.3.1", "known_error": "In our tests on 28 metals, its plasma frequencies missed the measured ones by 13% in the median and were mostly too high, most of all in the magnets Fe and FeSn, at 1.7 and 2.6 times the measured."}, "notes": ["BoltzTraP2 interpolated the bands from 371 irreducible k-points. The sums over the Fermi surface are at 300 K, without spin–orbit coupling. The plasma frequency is Drude's, unscreened. All electrons are taken to have one mean free path λ, which isn't calculated. Correlations that make electrons heavier are left out."], "structure": {"cell": {"a": 3.517, "c": 10.558}, "sites": [["Y", "2g", 0, 0, 0.3269], ["Sc", "1a", 0, 0, 0], ["Au", "1d", 0.5, 0.5, 0.5], ["Au", "2h", 0.5, 0.5, 0.1482]], "relaxed_in": "r²SCAN", "starting_structure": "a calculated one from the Alexandria database"}, "values": {"plasma_frequency_eV": 5.13, "rms_fermi_velocity_1e5_m_per_s": 6.28, "resistivity_times_mean_free_path_1e-16_ohm_m2": 12.3, "lowest_plasma_frequency_eV": 4.44, "highest_plasma_frequency_eV": 5.45, "resistivity_times_mean_free_path_along_best_axis_1e-16_ohm_m2": 10.8, "resistivity_times_mean_free_path_along_worst_axis_1e-16_ohm_m2": 17.4}, "ground_state": {"method": "r²SCAN", "program": "dft", "energy_above_hull_meV_per_atom": 38, "magnetic_order": "none"}, "notes_on_the_results": {"notes": ["The plasma frequency is 5.45 eV in the ab plane and 4.44 along c, with a root mean square of 5.13. On their own k-mesh, these sums have 0.56 states per eV and atom at the Fermi level.", "The resistivity times λ is 10.8 × 10⁻¹⁶ Ω m² in the ab plane and 17.4 along c, with a harmonic mean of 12.3."]}, "run_times": {"this_property": ["r²SCAN single point with band energies, 2 runs (6 atoms, 324 k-points): 12 s (bands at 72 k-points) and 14 s (bands at 164 k-points) on 4 vCPUs (AMD EPYC).", "r²SCAN single point with band energies, 3 runs (6 atoms, 324 k-points): from 8 s (bands at 371 k-points) to 9 s (bands at 320 k-points) on 16 vCPUs (AMD EPYC), summing to 26 s.", "BoltzTraP2, band interpolation and Boltzmann transport, 3 runs (6 atoms): from 10 s (7 bands, 371 irreducible k-points) to 11 s (7 bands, 164 irreducible k-points) on 4 vCPUs (AMD EPYC), summing to 32 s.", "Together these used 11 vCPU-minutes."]}}